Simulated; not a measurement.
{"formula": "MgCd2Te3", "space_group": "Cc", "property": "point defect", "of": {"defect": "Cd vacancy", "site": ["Cd", "4a", 0.0007, 0.2493, 0.5018]}, "method": {"name": "HSE06 supercell at one k-point, with the atoms held where r²SCAN+rVV10 left them after a search in PBEsol, and corrected for its size", "program": "VASP 6.6.1, with our DFT code for the band gap and the permittivities, and pydefect 0.10.1 for the correction", "known_error": "This sort of defect wasn't checked systematically, but donors' levels deeper than 0.1 eV were 0.3 eV from measured ones on average, and anion vacancies' 0.5 eV; it binds localised holes less deeply than our study in r²SCAN, by up to 2 eV in the widest gaps."}, "notes": ["Charges from +4 to −2 were calculated, in a supercell of 48 atoms whose images lie 12.1 Å apart. There, at one mean-value k-point, away from Γ, VASP relaxed 41 defect structures with PBEsol, and then, with r²SCAN+rVV10, the best at each charge that the defect held. A relaxation stops, often at its first step in the second functional, once it is predicted to gain under 4 meV more in the first or 8 meV in the second, and that gain is counted. One that runs out of steps may have up to 50 meV left. The size correction (after Kumagai and Oba) uses a static permittivity of 9.1 to 9.2 by axis. Of two sites it is on the one that is lowest at a charge of −2, by 0.00 eV in PBEsol. Its other charges were started only there, and on another site its levels may differ.", "At a charge of 0 or above, the vacancy's holes can bond the anions around it in many ways. So further starting structures brought those anions together, or moved one towards the empty site. The most promising new structures, if any, were also relaxed in r²SCAN+rVV10, and count where it finds them clearly lower. A still lower one isn't ruled out.", "The remaining notes are on the crystal's structure and ground state.", "The gap in r²SCAN+rVV10 is typically 20 to 30% too narrow, by our tests.", "With spin–orbit coupling a gap in r²SCAN+rVV10 is usually too narrow, so it needn't be nearer the real one than the gap without."], "caution": "Some of these results are doubtful; see the notes after them.", "structure": {"cell": {"a": 7.946, "b": 13.766, "c": 7.953, "beta": 109.47}, "sites": [["Mg", "4a", 0, 0.0829, 0], ["Cd", "4a", 0.0007, 0.2493, 0.5018], ["Cd", "4a", 0.0013, 0.4166, 0.0012], ["Te", "4a", 0.3715, 0.0836, 0.1244], ["Te", "4a", 0.3776, 0.2522, 0.6251], ["Te", "4a", 0.3784, 0.4189, 0.1291]], "relaxed_in": "r²SCAN+rVV10", "starting_structure": "a calculated one from the Alexandria database"}, "values": {"host_band_gap_eV": 2.15, "stable_charges": [2, 0, -2], "further_charges_may_be_stable": true, "transition_levels": [{"charges": "+2/0", "above_valence_band_eV": 0.4, "below_conduction_band_eV": 1.75}, {"charges": "0/-2", "above_valence_band_eV": 0.77, "below_conduction_band_eV": 1.38}]}, "ground_state": {"method": "r²SCAN+rVV10", "program": "our DFT code", "energy_above_hull_meV_per_atom": 2, "magnetic_order": "none"}, "notes_on_the_results": {"notes": ["VASP then ran HSE06 on five of the defect's structures and on the perfect cell, with the atoms held. Those are the states that were stable in r²SCAN or might become so, and the hybrid hasn't tested any other charge. The valence-band top is the perfect cell's highest level, moved by r²SCAN's step from its k-point to the true top, and the gap of 2.1 eV is HSE06's by our DFT code. These values leave out spin–orbit coupling, which narrows the ground state's gap by 0.26 eV.", "As the Fermi level rises through the gap, the defect's charge goes from +2 to 0, then −2. (+2/0) lies 0.40 eV above the valence-band top and 1.75 eV below the conduction-band bottom. It takes more than one electron at once, and there the charge +1 lies at most 0.40 eV higher (which is what a free hole adds to the charge of 0), so the size of any negative U isn't known. (0/−2) lies 0.77 eV above the valence-band top and 1.38 eV below the conduction-band bottom. It takes more than one electron at once, but there the charge −1 lies 0.00 eV higher, so near that a negative U isn't shown.", "Counting from the valence-band top, the study from r²SCAN+rVV10's energies, in the same gap, has (+2/0) at 0.26 eV; (0/−1) unsettled at 0.28 eV; (−1/−2) at 1.00 eV. That study's energy at a charge of −1 isn't plain r²SCAN's, whose self-interaction tends to spread a carrier. The trapped hole's energy is taken from its orbital, as calculated in the same structure without that carrier.", "At a charge of −2, its 4 nearest Te (at first 2.82 Å away) move about 0.3 Å inwards. At a charge of 0, one Te atom nearby moves 1.0 Å towards the site, and then has 1 Te at 2.84 Å, 1 Mg at 2.85 Å and 1 Cd at 2.86 Å, while one other Te atom moves 0.8 Å towards the site. At a charge of +2, one Te atom nearby moves 3.5 Å, into the empty site, and then has 3 Te at 2.95 Å.", "With self-interaction taken out, the study in r²SCAN traps a hole 1.00 eV from the valence-band top, at a charge of −1. Methods can differ by half an eV or more on such a carrier, even on one structure.", "At a charge of +2 it has in effect become Te on Cd's site beside a vacancy of Te. No barrier to that change was calculated, so a plain vacancy may persist, with other levels. Only the nearest neighbours are listed, so longer bonds may be left out."]}, "run_times": {"this_property": ["Our DFT code, r²SCAN single point, 2 runs (12 atoms): 16 s (3×3×3 k-mesh) and 43 s (96 k-points) on 4 vCPUs (Intel Xeon 6975P-C).", "Our DFT code, r²SCAN single point with band energies, 3 runs (12 atoms): from 18 s (3×3×3 k-mesh, bands at 5 k-points) to 40 s (3×3×3 k-mesh, bands at 80 k-points) on 4 vCPUs, summing to 88 s.", "Our DFT code, HSE06 single point (12 atoms, 3×3×3 k-mesh): 2.4 min on 16 vCPUs (AMD EPYC).", "Our DFT code, r²SCAN DFPT Γ-point phonons, permittivity and Born charges with their ground state (12 atoms, 36 k-points, 180-point k-mesh for the density and further k-points of its own for the field's response): 11 s on one H100 GPU.", "pydefect, finite-size charge corrections, 48 runs: 2 to 4 s each on 4 vCPUs, summing to 2.0 min.", "Its runs, timed or not, include those on the perfect crystal, and the semilocal search for the defect's structures."]}}